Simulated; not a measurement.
{"formula": "La2MgTiO6", "space_group": "P2_1/c", "property": "point defect", "of": {"defect": "Mn on Mg's site"}, "method": {"name": "r²SCAN supercell at one k-point, searched from several starting structures in PBEsol, relaxed in VASP, given its energies by single points in our DFT code, corrected for its size, and set against HSE06's band edges", "program": "VASP 6.6.1 for the supercells' structures, with our DFT code for their energies, our DFT code for the band edges and the permittivity, and pydefect 0.10.1 for the correction", "known_error": "Twenty-nine levels of Ti to Cu, nearly all in tetrahedral semiconductors, were 0.2 eV from measured ones on average, but both in gaps of over 3.5 eV were 0.8 too high; formation energies were 0.5 eV off for Schottky and Frenkel pairs, nearly all in halides, and a like calculation of neutral oxygen vacancies was 0.8 eV off. All those tests but the oxygen vacancies' had VASP's energies for the supercells, and not our DFT code's. The cells weren't relaxed again in our DFT code, which would usually change the energies only slightly. A capture's relaxation and emission peak are more sensitive to that."}, "notes": ["Charges from +5 to −1 were calculated, in a supercell of 80 atoms whose images lie 11.1 Å apart. There, at one mean-value k-point, away from Γ, VASP relaxed 37 defect structures with PBEsol, and then, with r²SCAN, the best at each charge that the defect held. A relaxation stops, often at its first step in the second functional, once it is predicted to gain under 4 meV more in the first or 8 meV in the second, and that gain is counted. One that runs out of steps may have up to 50 meV left. The size correction (after Kumagai and Oba) uses a static permittivity of 30 to 33 by axis.", "The remaining notes are on the crystal's structure and ground state.", "In a wide-gap oxide of Ti, V, Nb, Ta, Mo or W, the gap in r²SCAN is typically 0 to 15% below the measured edge of absorption, by our tests."], "caution": "Some of these results are doubtful; see the notes after them.", "structure": {"cell": {"a": 5.559, "b": 5.587, "c": 9.624, "beta": 125.19}, "sites": [["La", "4e", 0.2562, 0.032, 0.7495], ["Mg", "2a", 0, 0, 0], ["Ti", "2d", 0.5, 0, 0.5], ["O", "4e", 0.1795, 0.0172, 0.257], ["O", "4e", 0.2635, 0.7087, 0.0404], ["O", "4e", 0.3341, 0.2212, 0.0421]], "relaxed_in": "r²SCAN", "starting_structure": "a measured one from the Crystallography Open Database"}, "values": {"host_band_gap_eV": 4.94, "stable_charges": [5, 2, 1, 0], "further_charges_may_be_stable": true, "transition_levels": [{"charges": "+5/+2", "above_valence_band_eV": 0.19, "below_conduction_band_eV": 4.75}, {"charges": "+2/+1", "above_valence_band_eV": 2.89, "below_conduction_band_eV": 2.05}, {"charges": "+1/0", "above_valence_band_eV": 3.18, "below_conduction_band_eV": 1.76}], "formation_energy_with_fermi_level_at_valence_band_top_eV": {"+5": -6.55, "+3": -5.77, "+2": -5.99, "+1": -3.1, "0": 0.07}, "formation_energy_with_fermi_level_in_mid_gap_eV": -1.05, "growth_for_these_energies": {"favours_the_defect": "most", "chemical_potentials_from_elements_at_0_K_eV": {"Mn": -0.51, "Mg": -2.76}, "in_equilibrium_with": ["solid La₂MnTiO₆ from the Materials Project"]}, "unpaired_electrons": {"+5": 0, "+2": 3, "+1": 4, "0": 5}, "capture_of_a_carrier": {"charge_before": 1, "captures": "hole", "zero_phonon_line_eV": 2.89, "relaxation_energy_eV": 1.21, "mean_phonon_energy_meV": 66, "huang_rhys_factor": 18.4, "classical_barrier_to_nonradiative_capture_eV": 0.58, "emission_peak_if_radiative_eV": 1.68, "emission_width_at_300_K_eV": 0.72}}, "ground_state": {"method": "r²SCAN", "program": "our DFT code", "energy_above_hull_meV_per_atom": 0, "magnetic_order": "none"}, "notes_on_the_results": {"notes": ["Aligned by the mean electrostatic potential, HSE06's valence-band top lies 0.71 eV below r²SCAN's, and its conduction-band bottom 0.55 eV above r²SCAN's, whose gap is 3.68 eV with the supercell's settings. Unless it is said below, a deep level stays put while those edges move, so its depth changes by that edge's shift.", "The formation energies and levels are from single points in our DFT code with r²SCAN, at the same k-point, on the structures that VASP relaxed: the perfect cell's and the defect's at charges of +5, +3, +2, +1, 0 and −1. The elements' energies are our DFT code's too, as the chemical potentials are. The structures, the spins, the orbitals that decide which states count and the relaxation that follows a capture are VASP's. So are r²SCAN's own gap and band edges above, and the energy by which the perfect crystal traps a carrier, which therefore compares only roughly with the energies here. Any other structure's energy is VASP's, plus the two codes' difference at the nearest of those charges.", "The level (+5/+2) is where those two charges cross, but the charge +4 may be stable between them, since not every starting structure settled in the search for a distortion that traps its electron. The charge of +2 may not be stable at all, since the state at a charge of +4 may lie lower. It isn't clear whether one of its orbitals shifts with a band edge from r²SCAN to HSE06, which leaves its acceptor level (between 4.50 and 4.94 eV above the valence-band top) unsettled.", "At a charge of +2, with three unpaired electrons and 95% of the atoms' spin on one Mn, it has 6 O at 1.93 Å, where Mg had 6 O at 2.07 Å. At a charge of +1, with four unpaired electrons and 94% of the atoms' spin on one Mn, it has 6 O at 1.92 to 2.08 Å, where Mg had 6 O at 2.07 Å. At a charge of +5, it has 6 O at 1.82 to 1.85 Å, where Mg had 6 O at 2.07 Å. At a charge of 0, with five unpaired electrons and 91% of the atoms' spin on one Mn, it has 6 O at 2.11 Å, where Mg had 6 O at 2.07 Å. At a charge of −1, with four unpaired electrons and 81% of the atoms' spin on one Mn, it has 6 O at 2.11 Å, where Mg had 6 O at 2.07 Å.", "At a charge of +1 the defect can capture a hole from the valence-band top, which frees 2.89 eV. The atoms then move, by 2.2 amu^½ Å in mass-weighted distance, and give 1.21 eV to phonons, so the emission peaks at 1.68 eV. Of that relaxation, 0.41 eV is the correction for the cell's size, mostly for the ions' polarisation beyond it. The motion and its forces are only those within the cell. By the forces that set off that motion, the phonons' mean energy is 66 meV, and so the Huang–Rhys factor is 18. That makes the band 0.67 eV wide at half its height in the cold, and 0.72 eV at 300 K. The two states' parabolas cross 0.58 eV up, which is the classical barrier to capture without light. Any error in HSE06's gap passes into these energies. Stiff modes rule the phonons' mean energy, so the Huang–Rhys factor is a lower bound. This isn't the light of a transition within Mn's own d or f shells, which wasn't calculated. The hole is taken from its band's edge, though by this method it first traps itself in this crystal, by 0.38 eV, which would lower the zero-phonon line by as much. In our tests in GaN, this method's emission peaks were 0.15 to 0.9 eV too low.", "Where Mn has a partly filled d or f shell, its levels are less sure, since r²SCAN misplaces such a shell. At a charge of +5 the correction for the cell's size is 1.0 eV. It takes the charge as a point, and hasn't been tested here at so high a charge, so what rests on that state is less sure than usual. Not every starting structure settled in the search for a distortion that traps an electron at a charge of +5, so a lower state at a charge of +4 may have been missed.", "These further numbers aren't settled. A state at a charge of +4 isn't counted, since some of the charge is in a band. If it is counted, then by r²SCAN's own states, at +5, +4, +3, +2, +1, 0 and −1, (+5/+2) lies 0.19 eV above the valence-band top, and the metastable (+5/+4) lies 1.01 eV above the valence-band top. A carrier in a wide orbital is counted from its band edge there, and moves with it from r²SCAN to HSE06. The energy of so spread a hole depends on the cell. At its one k-point, the perfect crystal's highest filled level lies 0.13 eV below the valence-band top.", "At a charge of −1, but for the move of the conduction-band bottom to HSE06's, electrons are bound hardly more deeply than in the perfect crystal, if at all, and may lie on the host. So that charge isn't counted. Whether a charge more negative than 0 is stable isn't known, since that turns on an energy that this method can't give.", "These numbers aren't settled, and are only for information. With the Fermi level at the valence-band top, the formation energy came out at 4.57 eV at a charge of −1. Counted from the valence-band top, the runs put the level (0/−1) at 4.50 eV.", "O₂ is taken as no richer than at 1000 K and 1 bar, and all else is at 0 K. With the Fermi level less than 3.10 eV above the valence-band top its energy is below zero, so it would form until it had pushed the Fermi level back.", "The level (+5/+2) lies inside r²SCAN's own valence band, and would leave the gap if it moved with that edge to HSE06's. By this method, the last hole at a charge of +5 is bound hardly more deeply, if at all, than one that traps itself in the perfect crystal, which gains 0.38 eV with its self-interaction avoided. So it may belong or pass to the host, and that charge may not be stable. Only the nearest neighbours are listed, so longer bonds may be left out. In such a compound of Ti, HSE06's gap may be too wide as well as too narrow, and the levels' depths err with it. The edges' error also passes into the formation energies of charged states, and of those with a shallow or localised carrier."]}, "run_times": {"this_property": ["Our DFT code, r²SCAN single point, 8 runs: from 18 s (20 atoms, 36 k-points) to 3.2 min (80 atoms, 1 k-point, spin-polarised, charged cell) on 4 vCPUs, summing to 14 min.", "Our DFT code, HSE06 single point with band energies (20 atoms, 24 k-points, bands at 3 k-points): 62 s on 16 vCPUs (AMD EPYC).", "Our DFT code, r²SCAN single point with band energies (20 atoms, 72 k-points, bands at 4 k-points): 31 s on 4 vCPUs (AMD EPYC).", "Our DFT code, r²SCAN DFPT Γ-point phonons, permittivity and Born charges with their ground state (20 atoms, 36 k-points, further k-points of its own for the field's response): 52 s on 16 vCPUs (AMD EPYC).", "pydefect, finite-size charge corrections, 40 runs: 2 to 4 s each on 4 vCPUs, summing to 1.8 min.", "Its runs, timed or not, include those on the perfect crystal, and any on an element, but not those behind its hull of competing phases."]}}